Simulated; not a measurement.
{"step": "Co(tmeda)Cl2* → CoCl2* + tmeda*", "abbreviations": {"tmeda": "tetramethylethylenediamine, C6H16N2"}, "face": "Co(0001)", "about": "Part of a network of reactions for the thermal atomic layer deposition of Co on itself. The slab was cut from the crystal at rev-vdW-DF2's lattice (a = 2.478, c = 4.003 Å), and is 6.0 Å thick, with its lowest 50% of atoms held. It's a magnet in rev-vdW-DF2, with up to 1.7 μB on an atom, and the learned potentials that proposed its structures take no spin. In rev-vdW-DF2's tests of this slab with Cl, CO and an adatom, a finer k-mesh than the energies' moved an energy of adsorption by up to 0.02 eV (1.2%), a wider cell (where the site was the same) by 0.01 eV (0.7%), and more held layers by 0.02 eV (0.9%), where the percentages are of those energies' mean size. r²SCAN+rVV10 makes the clean slab a stronger magnet than rev-vdW-DF2 does (1.80 μB an atom against 1.67), and can stand apart on it: counted from CH₄ and H₂, it puts a C atom 0.67 eV higher, against at most 0.13 on the pure metals without spin.", "method": "Plane-wave PAW DFT in our DFT code. rev-vdW-DF2 made the structures and vibrations, from starts that learned potentials proposed, and r²SCAN+rVV10, optB88-vdW and RPBE are single points on those structures. optB88-vdW is close kin to rev-vdW-DF2, so their agreement shows little, and RPBE has no dispersion, so it binds large fragments too weakly. A star marks what is adsorbed. Each fragment is alone in its cell on a clean face, where a film that grows is crowded and rough. Energies are electronic, with no zero-point energy unless they say so. The slab is Co100, with its lowest 50 atoms held, in a cell of 1.33 nm² by 25 Å, with a dipole correction. Its k-mesh is 2×2 shifted for structures and 2×2 shifted for energies, which are extrapolated from a Gaussian smearing of 0.2 eV. Each energy had a search for lower electronic states. rev-vdW-DF2's also tested for a magnet, and the other methods have spin only where it found one. Wavenumbers are with the slab held still, so by the reduced mass the stretch of a bond to one of its atoms is too low, by up to about half where that atom is much the lighter. Reactants and products are each at their lowest found, and apart, from runs that aren't among those timed here. For a metal complex that any cycle doses, a whole silane, H2, O2, O3 and N2O, that is only among the forms in which it lands from the gas. Free molecules and solids were relaxed in rev-vdW-DF2 too, in cells and meshes of their own, and each method has one cutoff for them and the slab. Atoms count as bonded within 1.22 times the sum of their covalent radii plus 0.1 Å, and hollows of different stacking aren't told apart.", "search": "The learned potential PET-MAD began 64 scans, and refined the lowest. Another learned potential climbed from 32 copies of the lowest tops. A second search began from a low pose of Co(tmeda)Cl2* that DFT had relaxed. DFT tried 2 of the lowest paths, and a lower one may exist. Moves between sites and conformers are taken to be faster than the step. One calculator jumped between all these structures, which is the likely cause of any warning on its trajectory's energy.", "known_errors": ["Against 15 barriers of small molecules on Ru, Rh, Ir and NiAl, derived from measurements (three are those of functionals that match molecular beams, one of them RPBE), the mean absolute error was 0.41 eV (46% of the mean size) in rev-vdW-DF2, 0.50 (55%) in r²SCAN+rVV10, 0.35 (39%) in optB88-vdW and 0.16 (18%) in RPBE. On average rev-vdW-DF2 put the 7 from the gas 0.56 eV (77%) too low, the 5 splittings on the surface 0.29 eV (31%) too low and the 3 recombinations 0.28 eV (22%) too high. In rev-vdW-DF2, 29 differences between them of over 0.2 eV (0.87 on average) were 58% off, and 86% had the right sign. So rev-vdW-DF2 missed our pass mark (0.2 eV and 25%, with differences under 50% off and 85% right in sign). RPBE met it. Trends between faces are barely tested. No measured case had a halogen, a precursor or a large ligand, or was on Mo or a silicide.", "In all 26 whole reactions that were checked against tabulated enthalpies (of metal halides, carbonyls and RuO₄), all four methods put the way from the gaseous precursor to the film too far uphill, by a mean 1.6 to 1.9 eV a molecule (47% to 57% of the mean size). Their spread doesn't show this error, and how it's shared among the steps is unknown.", "A random 162 steps were searched again on PET-MAD alone, about three times as hard and from another seed. In rev-vdW-DF2 its top was over 0.1 eV lower (about 14% of a typical barrier) in 24, and that much higher in 11. Only 10 of the lower ones were converged saddles that lead to the products, and those were at most 0.5 eV lower.", "As a test of the program alone, VASP made r²SCAN+rVV10 single points on the same structures for 1099 steps of smaller fragments without spin. Its barriers differed from our DFT code's by a mean 0.004 eV (0.6% of their mean size), and by at most 0.03."], "outcome": "On the lowest proposed path DFT couldn't converge this step's saddle, so the barrier is only an estimate, which may be too high or too low. The top is no stationary point: DFT relaxed it with its reacting coordinates held where PET-MAD's path was highest, and with springs on any other bond within the adsorbate that was about to part. Its distances from the slab were held too, as a first relaxation slid away from that point or was otherwise unsound. ", "reaction_energy_eV": {"rev-vdW-DF2": 0.37, "r²SCAN+rVV10": 0.8, "optB88-vdW": 0.38, "RPBE": 0.65, "range": "0.43 eV, 78% of their mean size (0.43 eV without RPBE)", "signs": "agree"}, "in_rev-vdW-DF2": {"apart": {"Co(tmeda)Cl2*": "Co to 2 Co; Cl to 3 Co (×2)", "CoCl2*": "Co to 4 Co; Cl to 1 Co (×2)", "tmeda*": "N to 1 Co (×2)"}, "at_the_top": {"bonds_to_the_slab_Å": {"Co1–Co(s)": [2.17, 2.3, 2.38], "C2–Co(s)": [2.35], "H3–Co(s)": [1.78], "N6–Co(s)": [2.17], "Cl26–Co(s)": [2.23, 2.34], "Cl27–Co(s)": [2.24, 2.25, 2.42]}, "own_bonds_Å": {"C2–N6": 1.47, "N6–C7": 1.48, "N6–C11": 1.51, "C11–C14": 1.54, "C14–N17": 1.47, "N17–C18": 1.47, "N17–C22": 1.47, "Co1–Cl26": 2.36, "Co1–Cl27": 2.45}, "bader_charge_e": -0.64, "bader_charges_e": {"Co1": 0.41, "C2": 0.22, "N6": -0.92, "C7": 0.28, "C11": 0.26, "C14": 0.32, "N17": -0.96, "C18": 0.32, "C22": 0.32, "Cl26": -0.55, "Cl27": -0.56}, "work_function_eV": {"clean": 5.22, "with_it": 3.42}, "d_band_centre_of_the_bonded_atoms_when_clean_eV": -1.39, "moment_of_the_cell_μB": {"clean": 165.6, "with_it": 166.68}, "largest_move_of_a_slab_atom_Å": 0.29}}, "notes": ["Whatever has over nine atoms other than H is in a wider cell than the rest. Each energy is taken against its own cell's clean slab."], "doubts": ["Some of these results are doubtful; see the notes after them."], "notes_on_the_results": {"doubts": ["Co(tmeda)Cl2* is 1.76 eV higher in rev-vdW-DF2 in the lowest pose found with no bond past the usual limit.", "On PET-MAD the molecule broke as it landed in 44 of 112 tries, so it probably also has a faster way to split than this one."]}, "run_times": ["a search for a fragment's poses with the learned potential PET-MAD (127 atoms): 2,155 s on 16 vCPUs (AMD EPYC).", "a search for a step's saddles with the learned potential PET-MAD, 2 runs (127 atoms): 1,183 to 5,829 s each on 16 vCPUs (AMD EPYC, Intel Xeon).", "rev-vdW-DF2 search for a saddle and its ends in our DFT code, with the learned potential PET-MAD choosing the steps, 2 runs (127 atoms): 4,884 to 9,648 s each on 16 vCPUs (AMD EPYC).", "rev-vdW-DF2 relaxation of a slab in our DFT code (100 atoms): 225 s on 16 vCPUs (AMD EPYC).", "rev-vdW-DF2 single point on a slab in our DFT code, with a search for lower electronic states, 3 runs (100 to 127 atoms): 409 to 685 s each on 16 vCPUs (AMD EPYC, Intel Xeon).", "r²SCAN+rVV10 single point on a slab in our DFT code, with a search for lower electronic states, 2 runs (100 to 127 atoms): 836 to 2,712 s each on 16 vCPUs (Intel Xeon).", "optB88-vdW single point on a slab in our DFT code, with a search for lower electronic states, 2 runs (100 to 127 atoms): 289 to 415 s each on 16 vCPUs (AMD EPYC).", "RPBE single point on a slab in our DFT code, with a search for lower electronic states, 2 runs (100 to 127 atoms): 297 to 312 s each on 16 vCPUs (AMD EPYC).", "searches for saddles and their ends with a learned potential, and not DFT (127 atoms): 36 s on one shared H100.", "rev-vdW-DF2 relaxation of a held top in our DFT code, with the learned potential PET-MAD choosing the steps (127 atoms): 798 s on 16 vCPUs (AMD EPYC).", "rev-vdW-DF2 force constants of an adsorbate by finite differences in our DFT code, 5 runs (127 atoms): 2,009 to 6,653 s each on 16 vCPUs (AMD EPYC, Intel Xeon)."]}